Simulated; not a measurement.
{"formula": "LaFe2Ge2", "space_group": "I4/mmm", "property": "magnetic ground state among collinear orders", "method": {"name": "r²SCAN", "program": "dft", "known_error": "On metals of V to Ni other than oxides and halides in our tests, it told rightly whether a magnet has a net moment or is an antiferromagnet in 82 of 96, made strong magnets' net moments 14% too large on average, and gave moments to 13 of 22 that have no magnetic order. Its competing phases and elements may have used any of our builds. Put on one zero, their energies agreed within 0.13 meV per atom in nine of ten, but about one magnetic run in fifty ended in another state."}, "notes": ["The moments are spins alone, and a site's is that within a sphere whose radius is about 0.4 of its atom's shortest bond.", "Moments that are too large can reverse the polarisation's sign, as they do in iron.", "r²SCAN puts the magnetic metals Cr, Fe and Co too low in energy beside many of their compounds, so one that has been made can seem unstable, most of all where that element is among its competing phases.", "In our tests r²SCAN made most magnetic metals' net moments too large, a few by over half. A weak moment can be several times too large, and even a large one may not be real."], "caution": "Some of these results are doubtful; see the notes after them.", "structure": {"cell": {"a": 4.085, "c": 10.976}, "sites": [["La", "2a", 0, 0, 0], ["Fe", "4d", 0, 0.5, 0.25], ["Ge", "4e", 0, 0, 0.3787]], "relaxed_in": "r²SCAN", "starting_structure": "a calculated one from the Materials Project"}, "values": {"magnetic_order": "ferromagnetic", "kind_of_order_is_decided_in_this_method": true, "net_moment_μB_per_formula_unit": 5.43, "magnetisation_T": 0.69, "site_moments_μB": {"Fe": 2.86, "Ge": -0.06}, "spin_polarisation_at_fermi_level_percent": -41, "list_of_orders": [{"order": "parallel spins", "energy_meV_per_magnetic_atom": 0}, {"order": "spins opposed in none of the Fe–Fe pairs at 2.89 Å and half at 5.49 Å", "energy_meV_per_magnetic_atom": 8.1}, {"order": "spins opposed in none of the Fe–Fe pairs at 2.89 Å and all at 5.49 Å", "energy_meV_per_magnetic_atom": 14.2}, {"order": "spins opposed in half of the Fe–Fe pairs at 2.89 Å and all at 5.49 Å", "energy_meV_per_magnetic_atom": 66}, {"order": "spins opposed in all of the Fe–Fe pairs at 2.89 Å and none at 5.49 Å", "energy_meV_per_magnetic_atom": 127}]}, "ground_state": {"method": "r²SCAN", "program": "dft", "energy_above_hull_meV_per_atom": 43}, "notes_on_the_results": {"notes": ["By their coarse meshes of k-points, the list's energies can be several meV off.", "The polarisation is averaged over about 0.1 eV, and is negative since it favours the minority spin.", "This is the lowest state found from ten collinear starts. The list's distances and energies, per Fe, are from rougher runs with fewer k-points, on the structure relaxed from parallel spins. With the two compared states relaxed and with the full k-points, the best other state of short period (spins opposed in half of the pairs at 2.89 Å and none at 5.49 Å) lies 11.9 meV per Fe higher. An order that turns over less often, as with two layers up and two down, or unevenly, as with one spin in four, lies closer to parallel spins, at +8.1 meV per Fe in the rougher runs, but isn't counted as the best other state. The list leaves out further states, from +70 up.", "The best other state, which lay at +70 meV per Fe in the rougher runs, has relaxed into a structure that differs from the ground state's by a strain of up to 4.1% and shifts of up to 0.08 Å. A start with parallel spins that is relaxed from there reaches no clearly lower form."]}}